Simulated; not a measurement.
{"formula": "Y4SbAs2P", "space_group": "P2/m", "property": "Bader charges", "method": {"name": "r²SCAN+rVV10, with Bader's analysis of the density", "program": "our DFT code", "known_error": "In our tests on over 100 crystals, our DFT code's and VASP's mean charges of an element differed by 0.01 e in the median, and by about 0.3 e at most, in perchlorates, where our DFT code's match a calculation with all the electrons."}, "notes": ["A Bader charge is not an oxidation state: in a salt it's usually smaller, and in an alloy it also counts how the atoms share the space.", "Our own script averages the atoms' charges, and gives any maximum of the density on a bond between two like atoms of a non-metal or metalloid to those atoms.", "Electrons between the atoms, as in an electride, count as an atom's unless the density has a maximum there.", "The values leave out spin–orbit coupling."], "structure": {"cell": {"a": 7.184, "b": 4.14, "c": 7.202, "beta": 109.41}, "sites": [["Y", "2m", 0.2511, 0, 0.7408], ["Y", "2n", 0.2587, 0.5, 0.2631], ["Sb", "1a", 0, 0, 0], ["As", "1e", 0.5, 0.5, 0], ["As", "1g", 0.5, 0, 0.5], ["P", "1f", 0, 0.5, 0.5]], "relaxed_in": "r²SCAN+rVV10", "starting_structure": "a calculated one from the Alexandria database"}, "values": {"mean_charges_e": {"Y": 1.81, "Sb": -1.68, "As": -1.82, "P": -1.89}, "mean_basin_volumes_Å3": {"Y": 15.7, "Sb": 38.4, "As": 33.9, "P": 33.0}}, "ground_state": {"method": "r²SCAN+rVV10", "program": "our DFT code", "energy_above_hull_meV_per_atom": 42, "magnetic_order": "none"}, "run_times": {"this_property": ["Our DFT code, r²SCAN+rVV10 single point with Bader charges (8 atoms, 420 k-points): 14 s on 16 vCPUs (AMD EPYC)."]}}